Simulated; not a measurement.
{"formula": "RbOsH2Cl8", "space_group": "P-1", "property": "band gap", "method": {"name": "HSE06, without phonons or spin–orbit coupling", "program": "dft", "known_error": "In our one test on a magnet of a 4d or 5d metal HSE06's gap was about 2 eV wider than the measured one, and in 44 magnetic insulators of 3d metals it missed by 0.7 eV on average."}, "notes": ["Whether the gap is direct is judged in the zone of the magnetic cell, which is twice as large as the crystal's primitive cell and folds its bands.", "Spin–orbit coupling, which is left out, may change this gap.", "The remaining notes are on the crystal's structure and ground state.", "The magnetic orders were compared without spin–orbit coupling, which is strong on Os, and can change which is lowest.", "r²SCAN+rVV10 can choose the wrong magnetic order, or give one to a crystal that really has none."], "caution": "The crystal's structure or ground state is in some doubt; see the notes after the results.", "structure": {"cell": {"a": 6.077, "b": 7.825, "c": 6.203, "alpha": 74.03, "beta": 81.41, "gamma": 82.26}, "sites": [["Rb", "1a", 0, 0, 0], ["Os", "1g", 0, 0.5, 0.5], ["H", "2i", 0.3892, 0.2775, 0.1823], ["Cl", "2i", 0.1071, 0.76, 0.5415], ["Cl", "2i", 0.2096, 0.5476, 0.1472], ["Cl", "2i", 0.3044, 0.3418, 0.6658], ["Cl", "2i", 0.4506, 0.1071, 0.2152]], "relaxed_in": "r²SCAN+rVV10", "starting_structure": "a calculated one from the Alexandria database"}, "values": {"band_gap_eV": 2.32, "gap_type": "direct", "least_direct_gap_eV": 2.32, "band_gap_with_spin_orbit_eV": null}, "ground_state": {"method": "r²SCAN+rVV10", "program": "dft", "energy_above_hull_meV_per_atom": 10, "band_gap_eV": 1.31, "band_gap_with_spin_orbit_eV": 1.09, "magnetic_order": "antiferromagnetic"}, "notes_on_the_results": {"notes": ["HSE06 with spin–orbit coupling isn't set up here for magnets. The change that the coupling makes in r²SCAN+rVV10 would leave a gap of 2.10 eV, but what it does to this partly filled shell there needn't hold in HSE06.", "The remaining notes are on the crystal's structure and ground state.", "The crystal's relaxation moved far from the starting structure.", "The crystal's strongest bonds, judged by their lengths, formed layers before its relaxation, and now form a three-dimensional network."]}, "run_times": {"this_property": ["HSE06 single point with band energies (24 atoms, 18 k-points, bands at 7 k-points, spin-polarised): 92 s on 32 vCPUs (Intel Xeon)."]}}